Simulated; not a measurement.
{"formula": "Li2ThSnCl8", "space_group": "P-1", "property": "band gap", "method": {"name": "HSE06, without phonons or spin–orbit coupling, but for the values that name the coupling", "program": "dft"}, "notes": ["The change that spin–orbit coupling makes to the gap is from HSE06 made self-consistent with it.", "Coordinates of k are in the reciprocal axes of the conventional cell."], "structure": {"cell": {"a": 6.309, "b": 6.535, "c": 8.562, "alpha": 72.21, "beta": 90.04, "gamma": 78.61}, "sites": [["Li", "2i", 0.4535, 0.363, 0.6716], ["Th", "1a", 0, 0, 0], ["Sn", "1b", 0, 0, 0.5], ["Cl", "2i", 0.1088, 0.2382, 0.1817], ["Cl", "2i", 0.1011, 0.2592, 0.7024], ["Cl", "2i", 0.3952, 0.7465, 0.0572], ["Cl", "2i", 0.4122, 0.7403, 0.5533]], "relaxed_in": "r²SCAN+rVV10", "starting_structure": "a calculated one from the Alexandria database"}, "values": {"band_gap_eV": 4.27, "gap_type": "indirect", "valence_top_at": "zone-boundary point k = (0.5, 0, −0.5)", "conduction_bottom_at": "zone-boundary point k = (0, 0.5, 0)", "least_direct_gap_eV": 4.36, "least_direct_gap_at": "zone-boundary point k = (0, 0.5, 0.5)", "band_gap_with_spin_orbit_eV": 4.19, "least_direct_gap_with_spin_orbit_eV": 4.24}, "ground_state": {"method": "r²SCAN+rVV10", "program": "dft", "energy_above_hull_meV_per_atom": 83, "band_gap_eV": 3.49, "band_gap_with_spin_orbit_eV": 3.45, "magnetic_order": "none"}, "notes_on_the_results": {"on_the_method": {"known_error": "In our tests on ten ionic halides to which it gave 4 to 6 eV, HSE06 was 1.1 to 2.6 eV narrower than the measured band gap."}}, "run_times": {"this_property": ["HSE06 single point with band energies, 2 runs (12 atoms): 13 s (18 k-points, bands at 8 k-points) and 16 s (12 k-points, bands at 4 k-points) on 16 vCPUs (Intel Xeon).", "HSE06+SOC single point with band energies (12 atoms, 12 k-points, bands at 4 k-points): 2.0 min on 16 vCPUs (Intel Xeon).", "Together these used 41 vCPU-minutes."]}}